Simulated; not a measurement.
{"formula": "Tb3Fe5O12", "space_group": "Ia-3d", "property": "the elastic constants, and the bulk, shear and Young's moduli", "method": {"name": "small strains, starting from the crystal as relaxed in r²SCAN", "program": "VASP 6.6.1", "run_in": "r²SCAN", "as_run": ["VASP strained the relaxed crystal, in r²SCAN."], "in_general": "The cell is strained slightly along each independent direction, its atoms are relaxed, and the elastic constants are read from the stresses, in the ground state's own method and magnetic order. The moduli are Hill's means for a dense polycrystal at 0 K. They say how a perfect crystal gives at first, and nothing of when it yields or breaks. Our DFT code, VASP or ABINIT gives the forces and stresses, and our own scripts fit the constants to them. Outside our DFT code they also relax the atoms, and they correct VASP's stress for its cutoff.", "caveats": ["Our PAW files hold the 4f electrons of Tb in the core, as those of a trivalent ion, so its 4f moments and levels are left out unless a method treats that shell by name."]}, "notes": ["VASP strained the relaxed crystal, in r²SCAN."], "values": {"bulk_modulus_in_GPa": 167, "shear_modulus_in_GPa": 76, "Young's_modulus_in_GPa": 199}, "structure": {"cell": {"a": 12.372}, "sites": [["Tb", "24c", 0.125, 0, 0.25], ["Fe", "16a", 0, 0, 0], ["Fe", "24d", 0.375, 0, 0.25], ["O", "96h", 0.0276, 0.0563, 0.6502]], "relaxed_in": "r²SCAN", "starting_structure": "a measured one from the Crystallography Open Database"}, "notes_on_the_results": {"notes": ["Elastic constants in GPa (atoms relaxed under strains of about 1%): C₁₁ = 271, C₁₂ = 115, C₄₄ = 75.4.", "A polycrystal, by Hill's mean: bulk modulus 167 GPa, shear modulus 76.4 GPa, Young's modulus 199 GPa, Poisson's ratio 0.30."]}, "run_times": {"this_calculation": ["The learned potential PET-OMat, finite-difference Hessian to precondition DFT's relaxation, 3 runs (80 atoms): 15 to 27 s each on 4 vCPUs (AMD EPYC), summing to 66 s.", "VASP, r²SCAN relaxation in a fixed cell for the elastic constants, 3 runs (80 atoms, 3×3×3 k-mesh, spin-polarised): from 62 min (2 steps) to 8.2 h (4 steps) on 32 vCPUs (AMD EPYC), summing to 16 h.", "Together these used 504 vCPU-hours."]}}